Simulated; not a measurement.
{"formula": "CdSe", "space_group": "Pm-3n", "property": "orbital make-up of the electronic states", "method": {"name": "r²SCAN+rVV10, with Löwdin's projections of the states", "program": "our DFT code", "known_error": "In our tests on 61 crystals, our DFT code and VASP agreed within 0.05 eV on a centre and 1 point on a share nine times in ten, but another choice of orbitals often changes a share by 10 to 60% of itself, and typically moves a centre by 0.1 eV, or by 0.3 for an early metal's d and 0.7 for a metal's p."}, "notes": ["Our DFT code projects the states on free atoms' orbitals, made orthogonal by Löwdin's method, and our own script averages over energy, so counts and shares are approximate.", "A shell's centre is the mean energy of the middle 80% of its filled states, over all its element's atoms, and its marks are the means around their 10% and 90% points. Its count includes its share of the bonds, so a formally empty shell has one too.", "In our tests against measurement (in arXiv:1505.05245 and arXiv:2007.11150), r²SCAN put the d states of Zn and Cd 1.6 to 3.2 eV too high.", "Energies are from the valence-band top, and states are counted down to −17 eV. A shell may have gaps between its marks, so its centre is a mean and needn't be a level. Weight in a distant band can pull a mark far out, and the centre too.", "The shares of the highest filled and the lowest empty state are means over any states that are degenerate with them. Those within 0.3 eV can differ, since a flatter band nearby can outweigh that state.", "These states are calculated without spin–orbit coupling, which would split Se 4p.", "The remaining notes are on the crystal's structure and ground state.", "The gap in r²SCAN+rVV10 is typically 20 to 30% too narrow, by our tests."], "caution": "Some of these results are doubtful; see the notes after them.", "values": {"filled_shells": {"Cd 4d": {"electrons_per_atom": 10.0, "centre_eV": -7.92, "lower_mark_eV": -8.2, "upper_mark_eV": -7.6}, "Se 4p": {"electrons_per_atom": 5.2, "centre_eV": -1.94, "lower_mark_eV": -4.6, "upper_mark_eV": -0.7}}, "shares_within_0.3_eV_of_the_valence_band_top_percent": {"Se 4p": 91, "Cd 4d": 5, "the rest": 4}, "shares_within_0.3_eV_of_the_conduction_band_bottom_percent": {"Se 4p": 9, "the rest": 90}, "shares_of_the_highest_filled_state_percent": {"Se 4p": 92, "Cd 4d": 6, "the rest": 2}, "shares_of_the_lowest_empty_state_percent": {"the rest": 100}}, "structure": {"cell": {"a": 7.514}, "sites": [["Cd", "6c", 0.25, 0, 0.5], ["Se", "6d", 0.25, 0.5, 0]], "relaxed_in": "r²SCAN+rVV10", "starting_structure": "a calculated one from the Alexandria database"}, "ground_state": {"method": "r²SCAN+rVV10", "program": "our DFT code", "energy_above_hull_meV_per_atom": 139, "magnetic_order": "none"}, "notes_on_the_results": {"notes": ["At the conduction-band bottom the band is so light that few k-points lie near it, so the shares within 0.3 eV of it may be off by 10 points.", "The rest of the states lies in shells that aren't named, such as most elements' outer s, or in no orbital, as between the atoms. At the conduction-band bottom it is so large that the named shells are a poor description. Most metals' empty p shells aren't projected on, so their neighbours' counts and shares take in part of that weight.", "The remaining notes are on the crystal's structure and ground state.", "The crystal lies 139 meV per atom above another structure of this formula, a measured one (COD 9016056) in space group P6_3mc."]}, "run_times": {"this_property": ["Our DFT code, r²SCAN+rVV10 single point with density of states (12 atoms, 4×4×4 k-mesh, 8×8×8 k-mesh for the density of states): 18 s on 16 vCPUs (AMD EPYC)."]}}